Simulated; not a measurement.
{"formula": "Sc3In", "space_group": "P6_3/mmc", "property": "relaxed structure and ground state", "method": {"name": "optB86b-vdW", "program": "VASP 6.6.1", "in_general": "The crystal is relaxed with density functional theory in VASP, a plane-wave PAW code, using optB86b-vdW, a nonlocal van der Waals functional, with spin. DFT starts from a learned potential's guess (PET-MAD or PET-OMat) where that lies near the starting structure, and from the starting structure too where the guess goes far. A few collinear magnetic orders are tried wherever a moment survives, and the relaxation keeps the starting symmetry unless such an order lowers it. All this is at 0 K, for perfectly ordered crystals, without zero-point energy, spin–orbit coupling or a Hubbard U. VASP gives the energies, forces and stresses, and our own optimiser moves the atoms and the cell, with the stress corrected for the finite cutoff."}, "caution": "Some of these results are doubtful; see the notes after them.", "values": {"volume_Å3_per_atom": 22.58, "density_g_per_cm3": 4.59, "formation_energy_eV_per_atom": -0.321, "band_gap_eV": 0.0, "magnetic_order": "ferromagnetic", "net_spin_moment_μB_per_formula_unit": 1.39, "largest_atomic_spin_moment_μB": 0.33}, "structure": {"cell": {"a": 6.351, "c": 5.17}, "sites": [["Sc", "6h", 0.8314, 0.6628, 0.25], ["In", "2c", "1/3", "2/3", 0.25]], "relaxed_in": "optB86b-vdW", "starting_structure": "a measured one from the Crystallography Open Database", "before_relaxation": {"space_group": "P6_3/mmc", "cell": {"a": 6.421, "c": 5.183}, "sites": [["Sc", "6h", 0.833, 0.666, 0.25], ["In", "2c", "1/3", "2/3", 0.25]]}}, "measured": ["Measured at an unlisted temperature: a = 6.421 Å and c = 5.183 Å (Compton and Matthias, Acta Crystallographica 15, 94, 1962; COD 2310365). The relaxed volume is 2.4% smaller. In the measured cell, the relaxed fractional coordinates put every atom within 0.02 Å of its measured place."], "notes_on_the_results": {"notes": ["Relaxed Sc₃In: space group P6_3/mmc, 8 atoms in the primitive cell, 22.58 Å³ per atom, 4.59 g/cm³", "Neighbours: Sc has 8 Sc (2 at 3.14, 4 at 3.18 and 2 at 3.21 Å) and 4 In (2 at 3.16 and 2 at 3.18 Å) [anticuboctahedron]. In has 12 Sc (6 at 3.16 and 6 at 3.18 Å) [anticuboctahedron].", "Formation energy: −0.321 eV per atom, from hcp Sc (space group P6_3/mmc) and tetragonal In (space group I4/mmm).", "Magnetism: undecided, since the lowest states are too close to rank with confidence. One has opposed spins and no net moment, and the results here are for another, which is ferromagnetic, with a net moment of 1.39 μB per formula unit (μ₀M = 0.179 T). The moments within atomic spheres, whose radii are about 0.4 of each atom's shortest bond and so grow with it, are Sc 0.33 μB. DFT often gives a metal weak moments that the real one lacks, so these may not be real.", "This is the lowest state found from ten collinear starts. On the structure relaxed from parallel spins, rougher runs with fewer k-points give the states these energies in meV per Sc, by the share of Sc–Sc pairs that are opposed: parallel, 0; half at 3.18 Å, 2/3 at 3.21 Å and half at 4.47 Å (0.2 μB on Sc), +3.9; half at 3.18 Å, none at 3.21 Å and half at 4.47 Å (0.2 μB on Sc), +6.3; none at 3.18 Å, none at 3.21 Å and half at 4.47 Å (0.2 μB on only 2/3 of the Sc), +7.6. With each relaxed and with the full k-points, the best other state lies 4.7 meV per Sc higher. The list leaves out the state without moments, which lies at +17.9.", "Band gap (optB86b-vdW): none, so it is a metal. The density of states at the Fermi level, averaged over about 0.1 eV, is 1.22 per eV per atom. Its spin polarisation is 43%, in favour of the majority spin."]}, "run_times": {"this_calculation": ["VASP, optB86b-vdW single point, 10 runs (8 atoms): from 46 s (36 k-points, spin-polarised, light settings) to 3.3 min (384 k-points, spin-polarised) on 16 vCPUs, summing to 21 min.", "VASP, optB86b-vdW single point, 5 runs (16 atoms, spin-polarised): from 3.3 min (75 k-points, light settings) to 22 min (192 k-points) on 32 vCPUs, summing to 54 min.", "The learned potential PET-OMat, finite-difference Hessian to precondition DFT's relaxation, 2 runs: 10 s (8 atoms) and 15 s (16 atoms) on 4 vCPUs (Intel Xeon).", "VASP, optB86b-vdW relaxation (8 atoms, 150 k-points, spin-polarised, 4 steps): 7.8 min on 16 vCPUs (Intel Xeon).", "VASP, optB86b-vdW relaxation (16 atoms, 192 k-points, spin-polarised, 3 steps): 42 min on 32 vCPUs (AMD EPYC).", "VASP, optB86b-vdW single point with band energies (8 atoms, 384 k-points, bands at 84 k-points, spin-polarised): 7.6 min on 16 vCPUs (AMD EPYC).", "Together these used 61 vCPU-hours."]}}